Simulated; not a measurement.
{"formula": "LaMo(PO4)2", "space_group": "P-3m1", "property": "magnetic ground state among collinear orders", "method": {"name": "r²SCAN+U (U = 2.7 eV on Mo)", "program": "dft", "known_error": "On oxides and halides with a U in our tests, it told rightly whether a magnet has a net moment or is an antiferromagnet in 158 of 184, missed measured ordered moments by 0.3 μB on average, and gave an order to 10 of 11 that really have none. Its competing phases and elements may have used one too. Put on one zero, their energies agreed within 0.13 meV per atom in nine of ten, but about one magnetic run in fifty ended in another state."}, "notes": ["The moments are spins alone, and a site's is that within a sphere whose radius is about 0.4 of its atom's shortest bond. That holds only a third to three quarters of a 4d or 5d ion's spin.", "The gap in r²SCAN+U may be too narrow, but a U on Mo or W can also open a gap in a crystal that is really a metal."], "caution": "Some of these results are doubtful; see the notes after them.", "structure": {"cell": {"a": 5.149, "c": 7.054}, "sites": [["La", "1a", 0, 0, 0], ["Mo", "1b", 0, 0, 0.5], ["P", "2d", "1/3", "2/3", 0.2252], ["O", "2d", "1/3", "2/3", 0.0093], ["O", "6i", 0.1702, 0.8298, 0.2941]], "relaxed_in": "r²SCAN+U (U = 2.7 eV on Mo)", "starting_structure": "a calculated one from the Alexandria database"}, "values": {"magnetic_order": "antiferromagnetic", "kind_of_order_is_decided_in_this_method": true, "net_moment_μB_per_formula_unit": 0.0, "site_moments_μB": {"Mo": [1.76, -1.76]}, "list_of_orders": [{"order": "the ground state's order (spins opposed in 2/3 of the Mo–Mo pairs at 5.15 Å and all at 7.05 Å)", "energy_meV_per_magnetic_atom": -9.7}, {"order": "spins opposed in 2/3 of the Mo–Mo pairs at 5.15 Å and none at 7.05 Å", "energy_meV_per_magnetic_atom": -9.6}, {"order": "spins opposed in none of the Mo–Mo pairs at 5.15 Å and all at 7.05 Å", "energy_meV_per_magnetic_atom": -0.1}, {"order": "parallel spins", "energy_meV_per_magnetic_atom": 0}]}, "ground_state": {"method": "r²SCAN+U", "program": "dft", "energy_above_hull_meV_per_atom": 49}, "notes_on_the_results": {"notes": ["By their coarse meshes of k-points, the list's energies can be several meV off.", "Spins are opposed in 2/3 of the Mo–Mo pairs at 5.15 Å and in all at 7.05 Å. The spins form alternating (011) layers, 3.8 Å apart.", "This is the lowest state found from five collinear starts. The list's distances and energies, per Mo, are from rougher runs with fewer k-points, on the structure relaxed from parallel spins. With the full k-points, and relaxed only where that promised a gain, this state lies 9.7 meV per Mo below parallel spins. Relaxing this order promised next to no gain, so its structure is the one to which the parallel start relaxed. The list leaves out the state without moments, which lies at +3105.", "By our own fit to the orders' energies, the Mo–Mo pairs at 5.15 Å favour opposed spins, yet this order has 1/3 of them parallel. So a non-collinear order, which this search leaves out, may be lower."]}}